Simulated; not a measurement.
{"formula": "SiC", "space_group": "F-43m", "property": "point defect", "of": {"defect": "W on C's site"}, "method": {"name": "DD-RSH-CAM supercell at one k-point, with the atoms relaxed from where r²SCAN left them after a search in PBEsol, and corrected for its size, with r²SCAN's changes of energy in a larger supercell of 144 atoms", "program": "VASP 6.6.1, with our DFT code for the band gap and the permittivities, and pydefect 0.10.1 for the correction", "known_error": "Only four levels of V to Ni in semiconductors were checked, which were 0.5 eV from measured ones on average and up to 1.2; those tests had no larger supercell, no relaxation in the hybrid and no 4d or 5d guest. This method failed a later check on impurities of many sorts, though it would have passed without the cases in Ge. It missed 6 of 24 measured levels, and we allowed at most a fifth. With each missed one put at a band edge, it was off by 19% of the gap on average, and a guess of mid-gap by 28%. That leaves out 82 more, which it hadn't settled or hadn't been run for. Of the 17 in hosts other than Ge it missed 3, and was off by 14%, against that guess's 25%."}, "notes": ["Where W has a partly filled d or f shell, its levels are less sure, since its starting structures and spins come from semilocal functionals, and a hybrid too can misplace such a shell.", "Each charge's spin was chosen at a k-point that splits degenerate levels, and in PBEsol unless another came close there, so a higher one may be the true one. Only the nearest neighbours are listed, so longer bonds may be left out.", "Spin–orbit coupling is left out, though it is strong in the 5d shell of W, so any level or spin that involves that shell is less sure.", "The remaining notes are on the crystal's structure and ground state.", "The gap in r²SCAN is typically 20 to 30% too narrow, by our tests."], "caution": "Some of these results are doubtful; see the notes after them.", "values": {"host_band_gap_eV": 2.46, "stable_charges": [2, 1, 0], "transition_levels": [{"charges": "+2/+1", "above_valence_band_eV": 1.51, "below_conduction_band_eV": 0.95}, {"charges": "+1/0", "above_valence_band_eV": null, "below_conduction_band_eV": null}], "capture_of_a_carrier": {"charge_before": 1, "captures": "hole", "zero_phonon_line_eV": 1.51, "relaxation_energy_eV": 0.36, "mean_phonon_energy_meV": 67, "huang_rhys_factor": null, "classical_barrier_to_nonradiative_capture_eV": 0.92, "emission_peak_if_radiative_eV": 1.15, "emission_width_at_300_K_eV": 0.39}}, "structure": {"cell": {"a": 4.356}, "sites": [["Si", "4a", 0, 0, 0], ["C", "4c", 0.25, 0.25, 0.25]], "relaxed_in": "r²SCAN", "starting_structure": "a measured one from the Crystallography Open Database"}, "ground_state": {"method": "r²SCAN", "program": "our DFT code", "energy_above_hull_meV_per_atom": 0, "magnetic_order": "none"}, "notes_on_the_results": {"notes": ["Charges from +3 to −2 were calculated, in a supercell of 72 atoms whose images lie 9.7 Å apart. There, at one mean-value k-point, away from Γ, VASP relaxed 22 defect structures with PBEsol, and then, with r²SCAN, the best at each charge that the defect held. A relaxation stops, often at its first step in the second functional, once it is predicted to gain under 4 meV more in the first or 8 meV in the second, and that gain is counted. One that runs out of steps may have up to 50 meV left. The size correction (after Kumagai and Oba) uses a static permittivity of 9.8.", "VASP then relaxed the perfect cell and seven of the defect's structures in DD-RSH-CAM, on the same lattice. The perfect cell's atoms hardly moved. The valence-band top is the perfect cell's highest level, moved by r²SCAN's step from its k-point to the true top, and the gap of 2.5 eV is DD-RSH-CAM's by our DFT code. DD-RSH-CAM's share of exact exchange falls from 100% at short range to 15% at long range, which is the inverse of the crystal's electronic permittivity, and is half way between at 0.3 Å.", "A carrier that is widely spread in r²SCAN isn't shown to be localised in the hybrid. In so small a cell its exchange with itself and the size correction then make its level too deep, so that isn't settled.", "With r²SCAN, VASP also relaxed the states that are stable or nearly so in a larger supercell, of 144 atoms whose images lie 12.7 Å apart, and corrected them likewise. That changed their energies by +0.02 eV at +3, +0.01 eV at +2, +0.07 eV at +1 and +0.06 eV at 0. DD-RSH-CAM wasn't run in that cell, and its energies at those charges are given the same changes.", "As the Fermi level rises through the gap, the defect's charge goes from +2 to +1, then 0. (+2/+1) lies 1.51 eV above the valence-band top and 0.95 eV below the conduction-band bottom. (+1/0) isn't settled, and came out 2.01 eV above the valence-band top and 0.45 eV below the conduction-band bottom. No negative state was found to be stable in the gap (though the crossing (0/−1) lies only 0.26 eV inside the conduction band).", "Counting from the valence-band top, the study from r²SCAN's energies, in HSE06's gap of 2.2 eV, has (+2/+1) at 1.23 eV; (+1/0) not settled. That puts (+2/+1) 1.00 eV below HSE06's conduction-band bottom. That study's energy at a charge of +1 isn't plain r²SCAN's, whose self-interaction tends to spread a carrier. The trapped electron's energy is taken from its orbital, as calculated in the same structure without that carrier.", "At a charge of +2, it has 4 Si at 2.27 to 2.68 Å and 3 C at 2.35 Å, where C had 4 Si at 1.89 Å, and lies 0.9 Å off the site. At a charge of +1, with one unpaired electron and 75% of the atoms' spin on one W, it has 4 Si at 2.25 to 2.67 Å and 3 C at 2.32 to 2.37 Å, where C had 4 Si at 1.89 Å, and lies 1.0 Å off the site. At a charge of 0, with two unpaired electrons and 76% of the atoms' spin on one W, it has 4 Si at 2.22 to 2.66 Å and 3 C at 2.32 Å, where C had 4 Si at 1.89 Å, and lies 1.1 Å off the site.", "The defect's own relaxation in DD-RSH-CAM gained 0.01 eV at +3, 0.01 eV at +2, 0.00 eV at +1, 0.01 eV at 0, 0.01 eV at −1 and 0.01 eV at −2. With self-interaction taken out, the study in r²SCAN traps an electron 1.00 eV from the conduction-band bottom, at a charge of +1. Methods can differ by half an eV or more on such a carrier, even on one structure.", "At a charge of +1 the defect can capture a hole from the valence-band top, which frees 1.51 eV. The atoms then move, by 21.2 amu^½ Å in mass-weighted distance, and give 0.36 eV to phonons, so the emission peaks at 1.15 eV. Of that relaxation, 0.13 eV is the correction for the cell's size, mostly for the ions' polarisation beyond it. The motion and its forces are only those within the cell. By the forces that set off that motion, the phonons' mean energy is 67 meV, and so the Huang–Rhys factor is 5.4. That makes the band 0.36 eV wide at half its height in the cold, and 0.39 eV at 300 K. The two states' parabolas cross 0.92 eV up, which is the classical barrier to capture without light. Any error in DD-RSH-CAM's gap passes into these energies. Stiff modes rule the phonons' mean energy, and far softer ones the atoms' motion, so that Huang–Rhys factor can't be trusted. This isn't the light of a transition within W's own d or f shells, which wasn't calculated. This hybrid's light wasn't checked against measurement.", "The functionals r²SCAN, HSE06 and DD-RSH-CAM agree that this defect can turn positive (a donor level), and that it is stable at a charge of +2, +1 and 0. A level counts here however deep it is, and needn't dope the crystal. Further charges may be stable in r²SCAN. The one level that can be compared is (+2/+1): r²SCAN, HSE06 and DD-RSH-CAM put it 55%, 61% and 61% of the way up their gaps, and differ by 6% of the gap. Levels that aren't settled in r²SCAN, HSE06 or DD-RSH-CAM are left out of this comparison, and the functionals may differ more on those. These results aren't independent: each hybrid starts from r²SCAN's structures and spins and tries no other charge, and r²SCAN takes HSE06's band edges.", "Across a series of dopants on C's site in this crystal, r²SCAN, HSE06 and DD-RSH-CAM only partly agree on the trend of the levels that all three give as values. Among 7 dopants, 14 pairs of those levels have the same charges and lie at least 5% of the gap apart in some functional, and all three put 10 of these pairs in the same order. That leaves out any level that one of them doesn't settle, on which they may agree less. On whether a dopant can turn positive, negative, both or neither anywhere in the gap, they agree for 7 of the 7 whose stable charges all three give."]}, "run_times": {"this_property": ["Our DFT code, r²SCAN DFPT permittivity and Born charges with their ground state (2 atoms, 432 k-points, further k-points of its own for the field's response): 5 s on 4 vCPUs (Intel Xeon Platinum 8488C).", "Our DFT code, RPA@r²SCAN dielectric matrix at one q-point with its ground state (2 atoms, 16 k-points, 186 empty bands, 150 eV screening cutoff): 2 s on 4 vCPUs (Intel Xeon).", "Our DFT code, DD-RSH-CAM single point (2 atoms, 432 k-points): 3 s on 16 vCPUs (AMD EPYC).", "Our DFT code, DD-RSH-CAM's screened stand-in single point with band energies (2 atoms, 432 k-points, bands at 1 k-point): 5 s on 16 vCPUs (AMD EPYC).", "Our DFT code, r²SCAN single point (2 atoms, 432 k-points): 3 s on 4 vCPUs (AMD EPYC).", "Our DFT code, HSE06 single point with band energies (2 atoms, 432 k-points, bands at 1 k-point): 4 s on 16 vCPUs (AMD EPYC).", "Our DFT code, r²SCAN single point with band energies (2 atoms, 10×10×10 k-mesh, bands at 4 k-points): 3 s on 4 vCPUs (AMD EPYC).", "Our DFT code, r²SCAN DFPT Γ-point phonons, permittivity and Born charges with their ground state (2 atoms, 432 k-points, further k-points of its own for the field's response): 5 s on 4 vCPUs (AMD EPYC).", "pydefect, finite-size charge corrections, 43 runs: 1 to 4 s each on 4 vCPUs (AMD EPYC), summing to 95 s.", "Its runs, timed or not, include those on the perfect crystal, and the semilocal search for the defect's structures."]}}